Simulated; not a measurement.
{"formula": "La4Ti9Si4O30", "space_group": "C2/m", "property": "orbital make-up of the electronic states", "method": {"name": "r²SCAN+U (U = 1.4 eV on Ti), with Löwdin's projections of the states", "program": "our DFT code", "known_error": "In our tests on eleven compounds of Cr to Ni, VASP's U, which acts on other orbitals than our DFT code's, gave the d states 1 to 9 points more of the valence edge, in one made the lowest empty state another band's, and moved the d states' centre up by up to 0.4 eV and the anion's p down by up to 0.6 in the five where those were compared, while another choice of orbitals often changes a share by 10 to 60% of itself."}, "notes": ["Our DFT code projects the states on free atoms' orbitals, made orthogonal by Löwdin's method, and our own script averages over energy, so counts and shares are approximate.", "A shell's centre is the mean energy of the middle 80% of its filled states, over all its element's atoms, and its marks are the means around their 10% and 90% points. Its count includes its share of the bonds, so a formally empty shell has one too.", "What a shell has below the lowest energy that is counted, as in the 2s bands of N, O and F, is left out, so its count can be short.", "Energies are from the Fermi level, and states are counted down to −12 eV. A shell may have gaps between its marks, so its centre is a mean and needn't be a level. Weight in a distant band can pull a mark far out, and the centre too.", "The U lowers the filled states of the shell that it acts on and raises the empty ones, so these figures depend on its size.", "Densities of states are of both spins, and are converged to about 5%, except beside narrow peaks and in dips. Those at the Fermi level are averaged over about 0.1 eV, so beside a steep edge they take in its tail.", "The rest of the states lies in shells that aren't named, such as most elements' outer s, or in no orbital, as between the atoms. Most metals' empty p shells aren't projected on, so their neighbours' counts and shares take in part of that weight.", "The d shell of La is wide enough to take in part of the neighbours' states, so its weight in the filled states and at the Fermi level can be too high.", "The f shell of La is empty in the free atom, so its count is mixed in from other states, and its weight in the filled states and at the Fermi level depends much on the projection.", "The remaining notes are on the crystal's structure and ground state.", "r²SCAN+U can choose the wrong magnetic order, or give one to a crystal that really has none.", "A U can give moments to a compound with one d electron that really has none, as it does the metal SrVO₃, and VO₂, whose ions really pair."], "caution": "The crystal's structure or ground state is in some doubt; see the notes after the results.", "structure": {"cell": {"a": 13.598, "b": 5.757, "c": 14.246, "beta": 95.38}, "sites": [["La", "4i", 0.2003, 0, 0.1853], ["La", "4i", 0.4833, 0, 0.1895], ["Ti", "2a", 0, 0, 0], ["Ti", "4i", 0.0967, 0, 0.3831], ["Ti", "4i", 0.3686, 0, 0.6181], ["Ti", "8j", 0.1361, 0.2652, 0.6101], ["Si", "4i", 0.1513, 0, 0.821], ["Si", "4i", 0.3511, 0, 0.9645], ["O", "4i", 0.039, 0, 0.6185], ["O", "4i", 0.0549, 0, 0.878], ["O", "4i", 0.2338, 0, 0.616], ["O", "4i", 0.2506, 0, 0.8929], ["O", "4i", 0.2599, 0, 0.3674], ["O", "4i", 0.333, 0, 0.0734], ["O", "4i", 0.4625, 0, 0.3648], ["O", "8j", 0.0901, 0.2689, 0.0677], ["O", "8j", 0.1047, 0.2512, 0.2849], ["O", "8j", 0.1213, 0.2533, 0.4744], ["O", "8j", 0.1533, 0.2378, 0.7599]], "relaxed_in": "r²SCAN+U (U = 1.4 eV on Ti)", "starting_structure": "a calculated one from the Materials Project"}, "values": {"filled_shells": {"La 5d": {"electrons_per_atom": 1.1, "centre_eV": -5.96, "lower_mark_eV": -8.0, "upper_mark_eV": -4.3}, "La 4f": {"electrons_per_atom": 0.2, "centre_eV": -4.94, "lower_mark_eV": -7.0, "upper_mark_eV": -3.4}, "Ti 3d": {"electrons_per_atom": 2.0, "centre_eV": -5.21, "lower_mark_eV": -7.2, "upper_mark_eV": -0.7}, "Si 3p": {"electrons_per_atom": 0.9, "centre_eV": -7.5, "lower_mark_eV": -9.8, "upper_mark_eV": -5.4}, "O 2p": {"electrons_per_atom": 5.0, "centre_eV": -5.48, "lower_mark_eV": -7.7, "upper_mark_eV": -3.8}}, "states_at_the_fermi_level_per_eV_per_atom": 0.04, "mean_states_per_eV_per_atom_in_ranges_from_the_fermi_level": {"−1.5 to 0 eV": 0.057, "−0.3 to 0 eV": 0.055, "0 to 0.3 eV": 0.039, "0 to 1.5 eV": 0.37}, "shares_at_the_fermi_level_percent": {"Ti 3d": 82, "O 2p": 13, "La 4f": 2, "La 5d": 1, "the rest": 2}, "states_at_the_fermi_level_per_eV_per_atom_of_its_element": {"La 5d": 0.007, "La 4f": 0.008, "Ti 3d": 0.17, "Si 3p": 0.0, "O 2p": 0.008}}, "ground_state": {"method": "r²SCAN+U", "program": "our DFT code", "energy_above_hull_meV_per_atom": 0, "magnetic_order": "ferromagnetic", "kind_of_order_is_decided_in_this_method": false}, "notes_on_the_results": {"notes": ["Within 1.5 eV of the Fermi level the density of states, per eV and atom and averaged over about 0.1 eV, is highest (0.85) at +1.20 eV. Unaveraged, it is under 0.002, as in a gap or a very light band, from about −3.04 to −1.34 eV.", "The remaining notes are on the crystal's structure and ground state.", "The magnetic order is undecided, since the lowest states are too close to rank with confidence.", "The electrons with a U may settle in several states, and this is the lowest that a search found in this cell.", "The ground state's Fermi level lies about 1.3 eV above a gap of about 1.8 eV, with 4 electrons between them for every 47 atoms.", "The crystal comes out as a metal with its U, which suits insulators: a U favours moments, and an order of charges or orbitals that would open a gap can be missed."]}, "run_times": {"this_property": ["Our DFT code, r²SCAN+U single point with density of states (47 atoms, 147 k-points, 845-point k-mesh for the density of states, spin-polarised): 14 min on 16 vCPUs (AMD EPYC)."]}}